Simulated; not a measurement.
{"formula": "Ta2PdSe2S4", "space_group": "C2/m", "property": "relaxed structure and formation energy", "method": {"name": "r²SCAN+rVV10", "program": "dft", "known_error": "On layered crystals in our tests, it missed measured formation enthalpies by 0.08 eV per atom and volumes by 1.9% on average. Its competing phases and elements may have used any of our builds. Put on one zero, their energies agreed within 0.13 meV per atom in nine of ten, but about one magnetic run in fifty ended in another state."}, "notes": ["A learned potential took the relaxation's first steps, and DFT finished it. No distortion of lower symmetry was looked for, except any that an order of spins or orbitals brings, so the crystal may be unstable against one.", "The values with spin–orbit coupling rest on a further run, with no atom moved. All the others leave it out.", "The hull is built from a list of measured and predicted phases of these elements, in the same method. Most of those were relaxed by a learned potential and then loosely by DFT, which in a few left the potential's cell as it was.", "In our tests the cohesive energies of 22 transition metals missed by 0.4 eV per atom on average, and a compound carries its elements' errors in proportion.", "The states at the Fermi level are averaged over about 0.1 eV.", "A label such as S1 counts that element's sites, in the structure's order."], "structure": {"cell": {"a": 12.172, "b": 3.294, "c": 10.13, "beta": 115.32}, "sites": [["Pd", "2a", 0, 0, 0], ["Ta", "4i", 0.3229, 0, 0.7157], ["Se", "4i", 0.3447, 0, 0.4576], ["S", "4i", 0.0118, 0, 0.2375], ["S", "4i", 0.212, 0, 0.1239]], "relaxed_in": "r²SCAN+rVV10", "before_relaxation": {"source": "a calculated one from the Open Quantum Materials Database", "space_group": "C2/m", "cell": {"a": 12.863, "b": 3.305, "c": 10.434, "beta": 117.84}, "sites": [["Pd", "2a", 0, 0, 0], ["Ta", "4i", 0.3241, 0, 0.7157], ["Se", "4i", 0.3414, 0, 0.4621], ["S", "4i", 0.0169, 0, 0.236], ["S", "4i", 0.2072, 0, 0.1278]]}}, "values": {"formation_energy_eV_per_atom": -0.905, "energy_above_hull_meV_per_atom": 21, "cohesive_energy_eV_per_atom": 5.22, "band_gap_eV": 0.0, "states_at_fermi_level_per_eV_per_atom": 0.15, "unenhanced_sommerfeld_coefficient_mJ_per_K2_per_mol_of_atoms": 0.36, "density_g_per_cm3": 6.82, "volume_Å3_per_atom": 20.4, "magnetic_order": "none", "formation_energy_with_spin_orbit_eV_per_atom": -0.901, "band_gap_with_spin_orbit_eV": 0.0, "states_at_fermi_level_with_spin_orbit_per_eV_per_atom": 0.16, "dimensions_of_bonding": 2, "is_polar": false, "nearest_neighbours_Å": {"Pd–S": 2.34, "Ta–S": 2.47, "Ta–Se": 2.63}, "neighbours": {"Pd": "4 S (2 at 2.34 and 2 at 2.35 Å) and 4 Ta at 3.22 Å [PdS₄ square, angles 83 to 97°]", "Ta": "4 S (2 at 2.47 and 2 at 2.48 Å), 3 Se (2 at 2.63 and 1 at 2.74 Å) and 2 Pd at 3.22 Å", "Se": "3 Ta (2 at 2.63 and 1 at 2.74 Å)", "S1": "1 Pd at 2.35 Å and 2 Ta at 2.48 Å", "S2": "1 Pd at 2.34 Å and 2 Ta at 2.47 Å"}, "shortest_distances_of_other_pairs_Å": {"Pd–Pd": 3.29, "Ta–Ta": 3.29}, "lowest_mixture_of_other_formulas": [{"formula": "Ta2PdS6", "space_group": "C2/m", "share_of_atoms": 0.5, "formation_energy_eV_per_atom": -0.983, "structure_is_from": "the Materials Project"}, {"formula": "Ta2PdSe4S2", "space_group": "C2/m", "share_of_atoms": 0.5, "formation_energy_eV_per_atom": -0.857, "structure_is_from": "OQMD"}], "energy_above_that_mixture_meV_per_atom": 15}, "notes_on_the_results": {"notes": ["Through its 4 S, Pd shares edges with 4 Ta. Through its 3 Se and 4 S, Ta shares faces with 2 Ta, and edges with 2 Pd and 2 Ta.", "The strongest bonds, judged by their lengths, form layers, and the shortest contact between those is S–S at 3.44 Å.", "The formation energy is relative to fcc Pd (ferromagnetic in r²SCAN+rVV10, unlike the real metal; the moments lower that metal by about 10 meV per Pd atom), bcc Ta, trigonal Se and orthorhombic S₈.", "The crystal lies 21 meV per atom above another structure of this formula, one from OQMD in space group C2/m too but with its atoms arranged differently. That structure has a formation energy of −0.926 eV per atom and 20.4 Å³ per atom, and is listed with 9 atoms in its primitive cell. On its own mesh of k-points, that structure's gap is zero in r²SCAN+rVV10.", "No lower state came from starting with parallel spins.", "It has no gap, as the valence and conduction bands overlap, by at least 0.37 eV.", "With spin–orbit coupling it has no gap, as the valence and conduction bands overlap by at least 0.36 eV. Without it there is none, as they overlap by at least 0.37 eV. The two overlaps come from different k-points, so a change in them needn't all be the coupling's."]}, "run_times": {"relaxation_and_ground_state": ["The learned potential PET-MAD, first guess at the structure, which DFT may not use (9 atoms): 11 s on 4 vCPUs (Intel Xeon).", "r²SCAN+rVV10 single point, 2 runs (9 atoms): 13 s (54 k-points, spin-polarised) and 15 s (225 k-points, light settings) on 4 vCPUs.", "r²SCAN+rVV10 single point, 2 runs (9 atoms, 225 k-points, spin-polarised, light settings): 5 to 8 s each on 16 vCPUs (AMD EPYC).", "r²SCAN+rVV10 relaxation, 3 runs (9 atoms): from 10 s (225 k-points, 4 steps) to 20 s (480 k-points, 4 steps) on 16 vCPUs, summing to 43 s.", "r²SCAN+rVV10 single point with band energies, 4 runs (9 atoms, 288 k-points): from 9 s (bands at 45 k-points) to 27 s (bands at 1,214 k-points) on 16 vCPUs (AMD EPYC), summing to 58 s.", "r²SCAN+rVV10 single point with density of states (9 atoms, 108 k-points, 864-point k-mesh for the density of states): 10 s on 16 vCPUs (AMD EPYC).", "r²SCAN+rVV10+SOC single point with density of states (9 atoms, 108 k-points, 864-point k-mesh for the density of states): 31 s on 16 vCPUs (AMD EPYC).", "r²SCAN+rVV10+SOC single point with band energies (9 atoms, 108 k-points, bands at 12 k-points): 13 s on 16 vCPUs (AMD EPYC).", "Together these used 47 vCPU-minutes."]}}